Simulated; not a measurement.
{"formula": "Ag0.746Pt0.254", "space_group": "Fm-3m", "property": "random alloy", "of": {"alloy": "Ag1-xPtx", "x": 0.254}, "method": {"name": "r²SCAN on a special quasirandom cell of 63 atoms, at 0 K and without the entropy of mixing", "program": "The DFT code, and icet 4.0 for the arrangement", "known_error": "In our tests on six alloys of two metals, the mixing energy missed the measured or fitted one by 17 meV per atom on average, and by 48 in Cu–Au."}, "notes": ["Neither end member was found to have moments, and the cell was calculated without spin.", "The distances are means over each shared site's 12 nearest atoms.", "The formation energy is relative to fcc Ag and fcc Pt.", "Our list of phases has no other structure of this formula, so none was compared."], "structure": {"cell": {"a": 4.052}, "sites": [[{"Ag": 0.746, "Pt": 0.254}, "4a", 0, 0, 0]], "relaxed_in": "r²SCAN", "starting_structure": "one between the relaxed Ag and Pt, both begun in the structure of Ag, which is a measured one from the Crystallography Open Database"}, "values": {"mixing_energy_meV_per_atom": -21.7, "interaction_parameter_eV_per_shared_site": -0.114, "formation_energy_eV_per_atom": -0.02, "density_g_per_cm3": 12.98, "volume_Å3_per_atom": 16.63, "volume_above_vegards_law_percent": -0.8, "mean_nearest_neighbour_distances_Å": {"Ag–Ag": 2.87, "Ag–Pt": 2.86, "Pt–Pt": 2.81}}, "ground_state": {"method": "r²SCAN", "program": "dft", "energy_above_hull_meV_per_atom": 26}, "notes_on_the_results": {"notes": ["Among measured and predicted phases the hull is of PtAg2 (P-3m1) and PtAg7 (Fm-3m), and lies 48 meV per atom below the end members in this structure, from which the mixing energy is taken.", "The mixing energy takes the end members on their usual meshes, and would be −19.7 meV per atom with them on the cell's own k-points. In our tests on small cells of metals, the k-points left errors of up to 4 meV per atom in the mixing energy.", "The structure is the supercell's average, in Ag's symmetry, and the atoms lie up to 0.13 Å from its sites. A learned potential took the relaxation's first steps, and DFT finished it."]}, "run_times": {"this_property": ["r²SCAN single point, 11 runs: from 1 s (1 atom, 8×8×8 k-mesh, spin-polarised) to 28 s (1 atom, 6,300 k-points) on 4 vCPUs, summing to 85 s.", "r²SCAN single point (63 atoms, 100 k-points): 45 min on 16 vCPUs (AMD EPYC).", "r²SCAN relaxation, 4 runs (1 atom): from 6 s (17×17×17 k-mesh, 4 steps) to 9 s (24×24×24 k-mesh, 4 steps) on 4 vCPUs, summing to 27 s.", "r²SCAN relaxation (63 atoms, 48 k-points, 5 steps): 76 min on 16 vCPUs (AMD EPYC).", "r²SCAN single point with band energies, 2 runs (1 atom, 14×14×14 k-mesh, bands at 376 k-points): 2 s each on 4 vCPUs (Intel Xeon).", "The learned potential PET-MAD, first guess at the structure, which DFT may not use (1 atom): 12 s on 4 vCPUs (AMD EPYC).", "The learned potential PET-MAD, relaxations of the shaken end members, with the choice of their supercell (63 atoms): 59 s on 4 vCPUs (AMD EPYC).", "icet and the learned potential PET-MAD, search for a special quasirandom structure, and its relaxation to start DFT from (63 atoms): 47 s on 4 vCPUs (AMD EPYC).", "Together these used 33 vCPU-hours.", "Its runs, timed or not, include those on its pure end members."]}}